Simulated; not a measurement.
{"formula": "SrY3Ru", "space_group": "P6_3/mmc", "property": "Bader charges", "method": {"name": "r²SCAN, with Bader's analysis of the density", "program": "our DFT code", "known_error": "In our tests on over 100 crystals, our DFT code's and VASP's mean charges of an element differed by 0.01 e in the median, and by about 0.3 e at most, in perchlorates, where our DFT code's match a calculation with all the electrons."}, "notes": ["A Bader charge is not an oxidation state: in a salt it's usually smaller, and in an alloy it also counts how the atoms share the space.", "Our own script averages the atoms' charges, and gives any maximum of the density on a bond between two like atoms of a non-metal or metalloid to those atoms.", "Electrons between the atoms, as in an electride, count as an atom's unless the density has a maximum there."], "caution": "The crystal's structure or ground state is in some doubt; see the notes after the results.", "values": {"mean_charges_e": {"Sr": 1.01, "Y": 0.58, "Ru": -2.73}, "mean_basin_volumes_Å3": {"Sr": 26.3, "Y": 32.7, "Ru": 39.6}}, "structure": {"cell": {"a": 7.774, "c": 6.267}, "sites": [["Sr", "2c", "1/3", "2/3", 0.25], ["Y", "6h", 0.8339, 0.6678, 0.25], ["Ru", "2a", 0, 0, 0]], "relaxed_in": "r²SCAN", "starting_structure": "a calculated one from the Open Quantum Materials Database"}, "ground_state": {"method": "r²SCAN", "program": "our DFT code", "energy_above_hull_meV_per_atom": 42, "magnetic_order": "ferromagnetic", "kind_of_order_is_decided_in_this_method": false}, "notes_on_the_results": {"notes": ["The remaining notes are on the crystal's structure and ground state.", "The magnetic order is undecided, since a rougher run with opposed spins, which are slight within the atomic spheres, ended near or below parallel spins and wasn't followed up. DFT often gives a metal weak moments that the real one lacks, so this one's may not be real."]}, "run_times": {"this_property": ["Our DFT code, r²SCAN single point with Bader charges (10 atoms, 392 k-points, spin-polarised): 25 s on 16 vCPUs (Intel Xeon)."]}}